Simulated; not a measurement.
{"film": "CuAl2", "face": "θ-CuAl₂(001)", "precursor": "Cu(hfac)2", "co_reactants": ["Al(N(CH3)2)3", "H2"], "abbreviations": {"Hhfac": "hexafluoroacetylacetone (enol), C5H2O2F6", "hfac": "hexafluoroacetylacetonate, C5HO2F6"}, "about": "A calculated cycle of thermal atomic layer deposition (ALD), in growth on one face of the film itself, so it says nothing of nucleation on another material. Its values are calculated, and use a measurement only where they say so. The precursor and the process may never have been tried, and volatility wasn't calculated. * marks an adsorbed species, (g) a gas and (s) a solid. Formulas show which atoms are joined, and no multiple bonds.", "caveat": "In rev-vdW-DF2's tests of this slab with Cl, CO and an adatom, a finer k-mesh than the energies' moved an energy of adsorption by up to 0.07 eV (5.8%), a wider cell (where the site was the same) by 0.02 eV (1.8%), and more held layers by 0.10 eV (8.0%), where the percentages are of those energies' mean size. The film is taken to be this form of the crystal, though it may grow in another, or be amorphous.", "series": ["Thermal ALD on θ-CuAl₂(001) with Al(N(CH3)2)3 and then H2, in which the metal's precursor changes", "Thermal ALD on θ-CuAl₂(001) from Cu(hfac)2, in which the co-reactant changes", "Thermal ALD from Cu(hfac)2 and Al(N(CH3)2)3 and then H2, in which the film or its face changes"], "conditions": "Cu(hfac)2 at 10 Pa for 2 s, then Al(N(CH3)2)3 at 100 Pa for 10 s, then H2 at 100 Pa for 10 s, each followed by 5 s in vacuum. Single Al(N(CH3)2)3 units are in equilibrium with larger molecules, which are taken to land as such units with no barrier.", "method": {"slab": "The slab was cut from the crystal at rev-vdW-DF2's lattice (a = 6.044, c = 4.870 Å), and is 7.1 Å thick, with its lowest 55% of atoms held and Al outermost. In rev-vdW-DF2 it had the lowest surface energy of 29 endings of 9 low-index faces that aren't polar, each in its smallest cell, at chemical potentials midway between those of the film's equilibria with its two neighbouring solids.", "dft": "Plane-wave PAW DFT in our DFT code. Each adsorbed fragment and each step was calculated alone on a slab about 11 to 14 Å wide. Learned potentials proposed poses and paths, and rev-vdW-DF2 gave the structures and the adsorbates' harmonic vibrations. r²SCAN+rVV10, optB88-vdW and RPBE are single points on those. optB88-vdW is close kin to rev-vdW-DF2, so their agreement shows little. RPBE has no dispersion, and can leave a molecule unbound on those structures, which acts as a false barrier to its landing, so its kinetics means little for bulky precursors.", "network": "The steps were listed by rule: the loss of each ligand, the scissions of small fragments, chosen transfers of H and of ligands, and the ways to volatile products. A step outside that list may be faster. A metal complex or silane that any of our cycles doses is taken only in the pose in which it lands, even where a step makes it on the face. Some have a form that is lower by 0.2 to about 2 eV, so such a step can be far too slow. A larger ligand breaks down only by the one or two routes that a rough search with the learned potential PET-MAD found easiest, and takes H in one order. That choice matters: for one Ru precursor, adding other cycles' carbon fragments cut the growth 7 to 600 times, and the precursor's own deposition thousands of times. The co-reactant by itself runs on all this cycle's steps, which depend on the precursor's ligands, so its own deposit, and whether growth counts as self-limited, can differ greatly between cycles on one face.", "rates": "Harmonic transition-state theory, on the adsorbates' own modes less a saddle's lowest, with those under 50 cm⁻¹ raised to that, and ideal gases with their full entropy. There's no tunnelling, and equivalent paths count once. Diffusion and a molecule's landing in its adsorbed state are assumed to have no barrier. An atom joins or leaves a solid, with no barrier, as a bare adatom. On a flat face a lone one usually lies well above the solid, so the last ligand may leave more easily at a real step or island. A metal atom can also do so with one of the face's O, as at a kink, and in a further run with one halogen. Either can give etching, which may or may not be real. Where DFT's layers of a compound film's own elements, or of Al or Zn, gather into islands, atoms also pass straight between those and the solids, which can speed etching as well as growth, though a step's values are a lone adatom's. Other atoms first have to leave theirs.", "simulation": "Our own mean-field rate equations, with 15 sites a nm² and nothing fitted to measurements, ran from the clean face for up to 100 cycles. Residues can go on building up for thousands, so even a growth that isn't marked as still changing may later fall, or stop. By-products never return, one with a metal, Si or B but no C or H leaves no faster than its vapour pressure in that functional allows (where it isn't also a reactant, and the calculated solids and 100 Pa of O2 can make it up; RPBE's is often many powers of ten above the others', and can give false etching), and the face keeps its structure. In a cycle, residues stay on top and block the face, and a solid that their chemical potentials favour is only noted. The precursor was also run by itself, on the steps that all its cycles on this face share, and once more with its metal's carbides, nitrides, oxides and phosphides free to grow and one atomic layer of the film within reach. Any carbon of its own can also become graphite, with no barrier, in a third such run, and in no other. In those three its own O, and its N except on a nitride, are crowded as its other fragments are. No other solid has a surface of its own, so the model can miss the growth of an oxide that ends a real window. The cycles ended sooner only where they repeated exactly, or were very slow to integrate. Any others are marked as still changing if their deposit varied by over 5% plus 0.005 atoms a nm² in the last 30, unless they swing. A swing's mean can depend on the time steps. The metal and each calculated compound of the film's two elements can grow, with no barrier to nucleation or to mixing, though a bare metal atom reaches a compound only through its pure solid, and one atomic layer of the earlier film can react in each cycle, or in the whole of a reactant's run by itself. Many windows rest on that depth. Bare foreign adatoms that are under 1e-20 a site name no solid, unless the face also holds islands of them, or bare carbon chains.", "crowding": "A fragment's binding weakens as in DFT's layers of it, or of one with the same two or more atoms other than H, and steeply beyond the densest, which a small cell can make too sharp for a large ligand. Any other, and NH3, is raised by the layer's spreading pressure times its van der Waals footprint, and if it's volatile by at most its binding. Any attraction in DFT's layers is left out, unless single atoms gather into islands. A gas with a calculated vapour pressure counts as volatile above 1e-4 Pa, a sharp switch that can itself start or stop the growth. Only this cycle's own layers lend their curves, so another cycle on this face may crowd the same fragment differently. A molecule that may lie on top of the layer takes almost no room, so one that evaporates slowly can pile up past a layer. A metal complex's saddle is raised as its reactants are, and any other by the mean of its two sides. There are no hydrogen bonds between unlike species, so NH3 and H2O are hindered too much. In 5678 of our rev-vdW-DF2 calculations of a fragment or a saddle in a layer of another, made after this rule was chosen, the mean rise was 0.52 eV, and 0.80 eV by this rule, whose mean error was 0.50 eV (77% of the rises' mean size). 40% of those layers were of O, CO, Cl or F, and 75% on pure metals. A full layer can jam, since a step's products need their whole size in it, which can give a false lack of growth. Growth can be very sensitive to those sizes: making one residue 7% smaller cut one cycle's a hundredfold, and giving fragments that differ only in H their own sizes, in place of one, moved some onsets by over 200 K, in several functionals alike. The model also assumes that H crowds only H, that bare metal atoms crowd only each other, that a co-reactant's own O, N, halogen, Si, B, Al or Zn species crowd only each other (but for O beside a halide or oxide precursor), and that all the rest crowd each other. In DFT's layers those groups do crowd each other. The assumption stands in for a real layer's defects and for reactions on top of it, so the groups' amounts can add up to more than a real face holds. One further run has a single group. Where a layer was calculated in two cells, and its lone fragment binds more strongly in the wider one than in the narrower, that gain is left out, as is any smaller repulsion."}, "checks_against_measurements": ["This model missed our pass mark against published processes (70% of each outcome right, and temperatures within 50 K, better than guessing their median and 75% in order). So did an earlier version, whose cases guided its changes. It ran at its own doses, on flat faces, and is fitted to no case, but wasn't built blind to any. Growth counted, self-limited or not, at any temperature that the paper tried, unless one foreign solid stayed favoured. The figures are rev-vdW-DF2's. Its new cases are too few for a pass. Of 6 processes that grew the metal, it grew it in 3, but all of those are just old cases with one more dose. In 6 that grew an oxide or a nitride, it grew no metal, but nothing else either. For 7 precursors, its temperatures of decomposition were a mean 219 K from the published ones (42% of the absolute temperature; +162 K with its sign), or 120 K (23%; +40 K) if their carbon can become graphite, against 85 K for guessing their median. Many of the published ones are only upper bounds, and one is disputed. On the old cases, which are no test of the changes, it grew the metal in 19 of the 24 that did (RPBE in 4, and rev-vdW-DF2 in 2 if every adsorbate crowds every other), and wrongly in 3 of the 11 that didn't. It was off by 78 K (16%; +58 K) in 18 lowest reported temperatures of growth, against 47 K for guessing, and by 267 K (50%; +255 K) in 8 of decomposition, or 126 K (24%; +37 K) with graphite, against 86 K. Temperatures outside 50 to 650 °C count as those ends, and without graphite 9 of the 15 precursors didn't decompose below 650 °C. Most of the processes that grew the metal burn the ligands of Ru, Rh or Ir, and none confirms the model's growth from a chloride, or of a silicide or an aluminide.", "Against the tabulated enthalpies of 26 whole reactions of 12 precursors (halides, carbonyls and RuO₄), for each molecule of precursor, the mean absolute error was 1.57 eV (47% of the mean size) in rev-vdW-DF2, 1.59 (47%) in r²SCAN+rVV10, 1.94 (57%) in optB88-vdW and 1.76 (52%) in RPBE. Every one was too far uphill in every method, so the methods' spread doesn't show this error. VASP repeated three of them in all but RPBE, and was a further 0.05 to 0.36 eV uphill (2% to 13% of the error). In rev-vdW-DF2, 93 differences between them of over 0.3 eV (5.1 on average) were 15% off, and 95% had the right sign. So rev-vdW-DF2 missed our pass mark (0.5 eV and 15%). For 3 that burn two precursors' ligands, the mean absolute error was 5.53 eV (8.9% of the mean size) in rev-vdW-DF2, 4.46 (7.1%) in r²SCAN+rVV10, 5.67 (9.1%) in optB88-vdW and 4.88 (7.8%) in RPBE. So rev-vdW-DF2 missed our pass mark (the same).", "Against 15 barriers of small molecules on Ru, Rh, Ir and NiAl, derived from measurements (three are those of functionals that match molecular beams, one of them RPBE), the mean absolute error was 0.41 eV (46% of the mean size) in rev-vdW-DF2, 0.50 (55%) in r²SCAN+rVV10, 0.35 (39%) in optB88-vdW and 0.16 (18%) in RPBE. On average rev-vdW-DF2 put the 7 from the gas 0.56 eV (77%) too low, the 5 splittings on the surface 0.29 eV (31%) too low and the 3 recombinations 0.28 eV (22%) too high. In rev-vdW-DF2, 29 differences between them of over 0.2 eV (0.87 on average) were 58% off, and 86% had the right sign. So rev-vdW-DF2 missed our pass mark (0.2 eV and 25%, with differences under 50% off and 85% right in sign). RPBE met it. Trends between faces are barely tested. No measured case had a halogen, a precursor or a large ligand, or was on Mo or a silicide.", "Against 9 binding energies of H, O and small molecules on Ru, Rh and Ir, derived from measurements, the mean absolute error was 0.33 eV (29% of the mean size) in rev-vdW-DF2, 0.49 (43%) in r²SCAN+rVV10, 0.33 (29%) in optB88-vdW and 0.29 (25%) in RPBE. In rev-vdW-DF2, all of them were too strong. RPBE's error is mostly that of NH₃ and two alkanes, which it binds too weakly or not at all. In rev-vdW-DF2, 7 differences between them of over 0.2 eV (0.61 on average) were 25% off, and 100% had the right sign. So rev-vdW-DF2 missed our pass mark (0.2 eV and 25%, with differences under 50% off and 85% right in sign). Trends between faces are barely tested. No measured case had a halogen, a precursor or a large ligand, or was on Mo or a compound."], "this_network": {"fragments": 110, "steps": {"with a saddle": 163, "with an estimated top": 1, "dropped, since a fragment of theirs falls apart by itself": 2}, "layers": 21}, "how_steps_are_given": "Each functional's list is the reaction energy and the barrier (electronic, in eV), and log10 of the rate constant per second at 200, 300 and 400 °C. All are for the bare face, and count from reactants that lie apart, so crowding changes them. A rate is the constant times each reactant's coverage, and a landing's is for one site at its dose's pressure. The bonds and the prefactor are rev-vdW-DF2's, and the prefactor goes with the electronic barrier at 300 °C. The lists of fastest steps rank only scissions, chosen transfers and desorption, and not additions or most other reverse steps, which may be faster.", "cycle": {"simulation": "rev-vdW-DF2's at 400 °C", "outcome": "no growth of CuAl2, with solid Al2O3 favoured", "route": "A closed route for one unit of film, which doesn't run at any useful rate. It's pieced together from the commonest steps in any of that simulation's cycles, with a preference for taking up a co-reactant and for ordinary by-products.", "net": {"reaction": "Cu(hfac)2(g) + 2 [Al(N(CH3)2)3]2(g) + 4 H2(g) → CuAl2(s) + 2 Al(N(CH3)2)2(hfac)(g) + 8 HN(CH3)2(g)", "electronic energy, and free energy at 200, 300 and 400 °C with each gas at 1 bar, in eV": {"rev-vdW-DF2": [-2.42, -3.12, -3.8], "r²SCAN+rVV10": [0.71, -2.12, -2.82, -3.5], "optB88-vdW": [1.34, -1.49, -2.19, -2.87], "RPBE": [-2.57, -5.4, -6.1, -6.77]}, "by_other_methods": {"about": "Enthalpy at 298 K, partly from measurement. The gases and the solid's free atoms are in each method, in Gaussians, with rev-vdW-DF2's vibrations. The atoms condense by their elements' measured enthalpies of sublimation (CRC Handbook, 2000), and a compound forms from its elements in rev-vdW-DF2. It has no spin–orbit coupling, whose lowering of a heavy atom would put deposition further downhill. No rate or simulation uses it. Against the tabulated enthalpies of 12 reductions of gaseous halides and oxides by H₂, the mean absolute error was 0.46 eV (20% of the mean size) in ωB97M-V, 0.55 (23%) in ωB97M(2) and 0.35 (15%) in CCSD(T). So ωB97M-V missed our pass mark (0.5 eV and 15%). On the 26 reactions by which the slabs' methods were checked, the mean absolute error was 0.72 eV (21% of the mean size) in ωB97M-V, 0.85 (25%) in ωB97M(2) and 0.32 (9.4%) in CCSD(T). On the 3 that burn ligands, the mean absolute error was 1.68 eV (2.7% of the mean size) in ωB97M-V, 1.68 (2.7%) in ωB97M(2) and 0.32 (2.1%) in CCSD(T) (on the 1 that gave a value). No scored case had Rh or Ir.", "enthalpy_at_25_°C_eV": {"ωB97M-V": 1.89, "ωB97M(2)": 1.66}}}, "doses": [{"dose": "Cu(hfac)2", "sum": "11/7 CuAl2(s) + Cu(hfac)2(g) → 2/7 Cu9Al4(s) + 2 Al(hfac)*", "steps": [{"step": "Cu(hfac)2(g) → Cu(hfac)2*", "rev-vdW-DF2": [-6.16, 0.0, 3.6, 3.5, 3.5], "r²SCAN+rVV10": [-6.5, 0.0, 3.6, 3.5, 3.5], "optB88-vdW": [-6.59, 0.0, 3.6, 3.5, 3.5], "RPBE": [-3.28, 0.0, 3.6, 3.5, 3.5]}, {"step": "Cu(hfac)2* → Cu(hfac)* + hfac*, with no saddle by assumption", "note": "Many starts of Cu(hfac)2* fell apart as they relaxed on the learned potential PET-MAD, so the simulation lets it split and rejoin with no saddle, beside any path that has one. DFT didn't test that.", "reaction_energy_eV": {"rev-vdW-DF2": -1.25, "r²SCAN+rVV10": -0.97, "optB88-vdW": -1.3, "RPBE": -1.08}}, {"step": "Cu(hfac)* → Cu* + hfac*", "rev-vdW-DF2": [-0.27, 0.31, 8.9, 9.4, 9.8], "r²SCAN+rVV10": [-0.16, 0.53, 6.6, 7.5, 8.2], "optB88-vdW": [-0.4, 0.19, 10.2, 10.5, 10.7], "RPBE": [-0.18, 8.4, 9.0, 9.4], "bonds_at_the_saddle": "Cu–F 2.71 Å", "log10_prefactor": 12.2}, {"step": "Cu* → Cu(s)", "reaction_energy_eV": {"rev-vdW-DF2": -0.4, "r²SCAN+rVV10": -0.4, "RPBE": -0.32}}, {"step": "9/14 CuAl2(s) → 1/14 Cu9Al4(s) + Al*", "times": "1.062", "reaction_energy_eV": {"rev-vdW-DF2": 0.19, "r²SCAN+rVV10": 0.25, "optB88-vdW": 0.14, "RPBE": 0.15}}, {"step": "Al* + hfac* → Al(hfac)*", "times": "2", "rev-vdW-DF2": [0.67, 0.75, 4.9, 6.4, 7.5], "r²SCAN+rVV10": [0.45, 0.75, 4.9, 6.4, 7.5], "optB88-vdW": [0.78, 0.83, 4.1, 5.7, 6.9], "RPBE": [0.7, 0.77, 4.8, 6.3, 7.3], "bonds_at_the_saddle": "Al–O 2.70 Å", "log10_prefactor": 13.0}, {"step": "4 Cu(s) + Al* → Cu4Al(s)", "times": "1/4", "reaction_energy_eV": {"rev-vdW-DF2": -0.63, "r²SCAN+rVV10": -0.77, "optB88-vdW": -0.58, "RPBE": -0.64}}, {"step": "9/7 Cu4Al(s) + Al* → 4/7 Cu9Al4(s)", "times": "0.1944", "reaction_energy_eV": {"rev-vdW-DF2": -0.9, "r²SCAN+rVV10": -1.09, "optB88-vdW": -0.78, "RPBE": -0.82}}, {"step": "2 CuAl2(s) → Cu2Al3(s) + Al*", "times": "4/9", "reaction_energy_eV": {"rev-vdW-DF2": 0.22, "r²SCAN+rVV10": 0.17, "optB88-vdW": 0.11, "RPBE": 0.2}}, {"step": "9/19 Cu2Al3(s) → 2/19 Cu9Al4(s) + Al*", "times": "0.9383", "reaction_energy_eV": {"rev-vdW-DF2": 0.17, "r²SCAN+rVV10": 0.29, "optB88-vdW": 0.15, "RPBE": 0.12}}]}, {"dose": "Al(N(CH3)2)3", "sum": "2 Al(hfac)* + 2 [Al(N(CH3)2)3]2(g) → 2 Al(N(CH3)2)2(hfac)(g) + 4 Al(N(CH3)2)2*", "steps": [{"step": "[Al(N(CH3)2)3]2(g) → 2 Al(N(CH3)2)3*", "times": "2", "rev-vdW-DF2": [-3.48, 0.0, 4.7, 4.6, 4.3], "r²SCAN+rVV10": [-3.73, 0.0, 4.7, 4.6, 4.5], "optB88-vdW": [-3.56, 0.0, 4.7, 4.6, 4.5], "RPBE": [-1.29, 0.0, -0.3, -1.7, -2.7]}, {"step": "Al(N(CH3)2)3* → Al(N(CH3)2)2* + N(CH3)2*", "times": "4", "rev-vdW-DF2": [0.05, 0.87, 4.4, 6.0, 7.1], "r²SCAN+rVV10": [0.07, 1.09, 2.0, 4.0, 5.4], "optB88-vdW": [0.06, 0.84, 4.7, 6.2, 7.3], "RPBE": [0.04, 0.59, 7.3, 8.4, 9.1], "bonds_at_the_saddle": "Al–N 3.19 Å", "log10_prefactor": 13.6}, {"step": "Al(hfac)* + N(CH3)2* → Al(N(CH3)2)(hfac)*", "times": "2", "rev-vdW-DF2": [-0.92, 8.3, 9.1, 9.6], "r²SCAN+rVV10": [-0.77, 0.51, 7.3, 8.3, 8.9], "optB88-vdW": [-1.03, 0.39, 8.6, 9.3, 9.8], "RPBE": [-1.17, 0.29, 9.6, 10.2, 10.6], "bonds_at_the_saddle": "Al–N 3.20 Å", "log10_prefactor": 12.7}, {"step": "Al(N(CH3)2)(hfac)* + N(CH3)2* → Al(N(CH3)2)2(hfac)*", "times": "2", "rev-vdW-DF2": [0.26, 1.22, 0.0, 2.2, 3.8], "r²SCAN+rVV10": [1.52, -3.2, -0.4, 1.5], "optB88-vdW": [0.18, 1.17, 0.5, 2.7, 4.2], "RPBE": [0.45, 1.33, -1.2, 1.2, 3.0], "bonds_at_the_saddle": "Al–N 3.02 Å", "log10_prefactor": 13.0}, {"step": "Al(N(CH3)2)2(hfac)* → Al(N(CH3)2)2(hfac)(g)", "times": "2", "rev-vdW-DF2": [3.21, 3.21, -12.6, -6.7, -2.6], "r²SCAN+rVV10": [3.45, 3.45, -15.1, -8.8, -4.4], "optB88-vdW": [3.5, 3.5, -15.6, -9.2, -4.7], "RPBE": [0.88, 0.88, 12.3, 13.1, 13.1], "log10_prefactor": 21.6}]}, {"dose": "H2", "sum": "2/7 Cu9Al4(s) + 4 Al(N(CH3)2)2* + 4 H2(g) → 18/7 CuAl2(s) + 8 HN(CH3)2(g)", "steps": [{"step": "Al(N(CH3)2)2* → Al(N(CH3)2)* + N(CH3)2*", "times": "4", "rev-vdW-DF2": [0.31, 0.76, 5.5, 6.9, 7.8], "r²SCAN+rVV10": [0.15, 0.76, 5.5, 6.9, 7.8], "optB88-vdW": [0.43, 0.78, 5.3, 6.7, 7.7], "RPBE": [0.31, 0.85, 4.5, 6.1, 7.2], "bonds_at_the_saddle": "Al–N 3.64 Å", "log10_prefactor": 13.6}, {"step": "H2(g) → H2*", "times": "4", "rev-vdW-DF2": [-0.05, 0.0, 5.8, 5.7, 5.7], "r²SCAN+rVV10": [-0.05, 0.0, 5.8, 5.7, 5.7], "optB88-vdW": [-0.06, 0.0, 5.8, 5.7, 5.7], "RPBE": [0.01, 0.01, 5.8, 5.7, 5.7]}, {"step": "H2* → 2 H*", "times": "4", "rev-vdW-DF2": [-0.13, 0.63, 3.9, 4.9, 5.5], "r²SCAN+rVV10": [-0.1, 0.56, 4.7, 5.5, 6.0], "optB88-vdW": [-0.22, 0.68, 3.5, 4.5, 5.2], "RPBE": [-0.07, 0.73, 2.8, 4.0, 4.7], "bonds_at_the_saddle": "H–H 1.10 Å", "log10_prefactor": 10.4}, {"step": "Al(N(CH3)2)* + H* → Al* + HN(CH3)2*", "times": "8", "note": "Its top is the highest of several saddles.", "rev-vdW-DF2": [-0.12, 1.3, 0.6, 3.0, 4.7], "r²SCAN+rVV10": [-0.21, 1.31, 0.5, 2.9, 4.6], "optB88-vdW": [-0.02, 1.4, -0.4, 2.1, 3.9], "RPBE": [-0.26, 1.02, 3.6, 5.4, 6.7], "bonds_at_the_saddle": "Al–N 1.92 Å, N–H 1.51 Å", "log10_prefactor": 14.4}, {"step": "HN(CH3)2* → HN(CH3)2(g)", "times": "8", "rev-vdW-DF2": [1.21, 1.21, 5.0, 7.0, 8.4], "r²SCAN+rVV10": [1.32, 1.32, 3.8, 6.0, 7.6], "optB88-vdW": [1.25, 1.25, 4.6, 6.7, 8.1], "RPBE": [0.56, 0.56, 12.0, 12.8, 13.1], "log10_prefactor": 17.7}, {"step": "Al* + N(CH3)2* → Al(N(CH3)2)*", "times": "4", "rev-vdW-DF2": [0.05, 0.63, 6.2, 7.4, 8.2], "r²SCAN+rVV10": [0.18, 0.91, 3.2, 4.9, 6.1], "optB88-vdW": [0.03, 0.58, 6.7, 7.8, 8.5], "RPBE": [0.04, 0.54, 7.2, 8.2, 8.8], "bonds_at_the_saddle": "Al–N 3.24 Å", "log10_prefactor": 12.9}, {"step": "1/5 Cu9Al4(s) + Al* → 9/5 CuAl(s)", "times": "10/7", "reaction_energy_eV": {"rev-vdW-DF2": -0.31, "r²SCAN+rVV10": -0.42, "optB88-vdW": -0.28, "RPBE": -0.26}}, {"step": "CuAl(s) + Al* → CuAl2(s)", "times": "18/7", "reaction_energy_eV": {"rev-vdW-DF2": -0.12, "r²SCAN+rVV10": -0.16, "optB88-vdW": -0.06, "RPBE": -0.08}}]}]}, "competing_reactions": {"fastest_steps_of_each_reactant_and_ligand": {"Cu(hfac)2*": [{"step": "Cu(hfac)2* → Cu(hfac)* + hfac*, with no saddle by assumption", "values": "as above"}, {"step": "Cu(hfac)2* → Cu(hfac)* + hfac*", "rev-vdW-DF2": [-1.25, 8.5, 9.1, 9.6], "r²SCAN+rVV10": [-0.97, 0.54, 6.5, 7.5, 8.2], "optB88-vdW": [-1.3, 0.29, 9.2, 9.7, 10.1], "RPBE": [-1.08, 0.29, 9.2, 9.7, 10.1], "bonds_at_the_saddle": "Cu–O 2.83 Å", "log10_prefactor": 12.2}, {"step": "Cu(hfac)2* + H* → Cu(hfac)* + Hhfac*", "rev-vdW-DF2": [-0.64, 1.21, 0.0, 2.2, 3.8], "r²SCAN+rVV10": [-0.55, 1.15, 0.6, 2.7, 4.2], "optB88-vdW": [-0.54, 1.36, -1.6, 0.8, 2.6], "RPBE": [-0.51, 1.25, -0.4, 1.8, 3.4], "bonds_at_the_saddle": "Cu–O 2.63 Å, O–H 1.22 Å", "log10_prefactor": 12.8}, {"step": "Cu(hfac)2* → Cu(hfac)2(g)", "rev-vdW-DF2": [6.16, 6.16, -45.8, -34.4, -26.3], "r²SCAN+rVV10": [6.5, 6.5, -49.5, -37.4, -28.9], "optB88-vdW": [6.59, 6.59, -50.5, -38.2, -29.6], "RPBE": [3.28, 3.28, -15.1, -9.0, -4.8], "log10_prefactor": 19.8}], "Al(N(CH3)2)3*": [{"step": "Al(N(CH3)2)3* → Al(N(CH3)2)2* + N(CH3)2*", "values": "as above"}, {"step": "Al(N(CH3)2)3* → Al(N(CH3)2)3(g)", "rev-vdW-DF2": [2.69, 2.69, -8.6, -3.8, -0.4], "r²SCAN+rVV10": [2.92, 2.92, -11.1, -5.8, -2.2], "optB88-vdW": [2.8, 2.8, -9.8, -4.7, -1.2], "RPBE": [1.07, 1.07, 8.6, 10.4, 11.7], "log10_prefactor": 19.8}], "H2*": [{"step": "H2* → H2(g)", "rev-vdW-DF2": [0.05, 0.05, 11.3, 11.2, 11.2], "r²SCAN+rVV10": [0.05, 0.05, 11.3, 11.3, 11.2], "optB88-vdW": [0.06, 0.06, 11.2, 11.1, 11.1], "RPBE": [-0.01, 0.0, 12.0, 11.8, 11.6], "log10_prefactor": 11.7}, {"step": "H2* → 2 H*", "values": "as above"}], "hfac*": [{"step": "hfac* → CF3CCHC(CF3)O* + O*", "rev-vdW-DF2": [-1.23, 0.22, 10.9, 11.3, 11.6], "r²SCAN+rVV10": [-1.44, 0.23, 10.7, 11.1, 11.5], "optB88-vdW": [-1.3, 0.18, 11.3, 11.6, 11.9], "RPBE": [-1.35, 0.21, 11.0, 11.4, 11.6], "bonds_at_the_saddle": "C–O 1.89 Å", "log10_prefactor": 13.2}, {"step": "hfac* → CF2C(O)CHC(CF3)O* + F*", "rev-vdW-DF2": [-1.74, 0.4, 9.0, 9.8, 10.4], "r²SCAN+rVV10": [-1.78, 0.28, 10.4, 10.9, 11.3], "optB88-vdW": [-1.8, 0.46, 8.4, 9.3, 10.0], "RPBE": [-1.77, 0.38, 9.3, 10.0, 10.6], "bonds_at_the_saddle": "C–F 1.66 Å", "log10_prefactor": 13.3}, {"step": "hfac* → CF3C(O)CC(CF3)O* + H*", "rev-vdW-DF2": [0.95, 2.13, -8.1, -4.3, -1.7], "r²SCAN+rVV10": [0.96, 2.1, -7.8, -4.1, -1.5], "optB88-vdW": [0.93, 2.2, -8.9, -5.0, -2.3], "RPBE": [0.8, 2.04, -7.2, -3.6, -1.1], "bonds_at_the_saddle": "C–H 1.75 Å", "log10_prefactor": 14.4}], "N(CH3)2*": [{"step": "N(CH3)2* → CH3NCH2* + H*", "rev-vdW-DF2": [-0.22, 0.96, 4.2, 5.8, 6.9], "r²SCAN+rVV10": [-0.14, 1.19, 1.7, 3.7, 5.1], "optB88-vdW": [-0.31, 0.91, 4.7, 6.2, 7.3], "RPBE": [-0.16, 0.89, 5.0, 6.4, 7.4], "bonds_at_the_saddle": "C–H 1.99 Å", "log10_prefactor": 14.2}]}, "the_precursor_alone": {"about": "One dose and purge of the precursor on the clean face at 400 °C, in rev-vdW-DF2's simulation.", "gases_given_off_less_taken_up_per_nm2": {"Cu(hfac)2(g)": -1.6, "CF2CCHCCF(g)": 0.08, "H2(g)": 0.0071}, "left_on_each_nm2": {"F*": 7.8, "O*": 2.7, "Al(hfac)*": 2.0, "Al*": 1.6, "Cu*": 0.079}, "one_of_its_routes": "3 CuAl2(s) + Cu(hfac)2(g) → 4 CuAl(s) + 2 Al(hfac)*", "steps": [{"step": "Cu(hfac)2(g) → Cu(hfac)2*", "values": "as above"}, {"step": "Cu(hfac)2* → Cu(hfac)* + hfac*, with no saddle by assumption", "values": "as above"}, {"step": "Cu(hfac)* → Cu* + hfac*", "values": "as above"}, {"step": "Cu* → Cu(s)", "values": "as above"}, {"step": "CuAl2(s) → CuAl(s) + Al*", "times": "3", "reaction_energy_eV": {"rev-vdW-DF2": 0.12, "r²SCAN+rVV10": 0.16, "optB88-vdW": 0.06, "RPBE": 0.08}}, {"step": "Al* + hfac* → Al(hfac)*", "times": "2", "values": "as above"}, {"step": "Cu(s) + Al* → CuAl(s)", "reaction_energy_eV": {"rev-vdW-DF2": -0.51, "r²SCAN+rVV10": -0.64, "optB88-vdW": -0.46, "RPBE": -0.46}}]}, "by_thermodynamics": {"about": "Each reactant's most favourable overall reaction by itself or with the film, whatever its rate, among the calculated solids and this network's gases, by rev-vdW-DF2's free energy at 300 °C.", "Cu(hfac)2": {"reaction": "21 CuAl2(s) + Cu(hfac)2(g) → 4/3 Al2O3(s) + 10/3 Al4C3(s) + 4 AlF3(s) + 22 CuAl(s) + H2(g)", "electronic energy, and free energy at 200, 300 and 400 °C with each gas at 1 bar, in eV": {"rev-vdW-DF2": [-52.07, -50.04, -49.5, -48.96], "r²SCAN+rVV10": [-57.48, -55.45, -54.91, -54.37], "optB88-vdW": [-56.62, -54.59, -54.05, -53.5], "RPBE": [-42.8, -40.77, -40.23, -39.68]}, "agreement": "The functionals agree on the sign at 300 °C, where they differ by up to 14.68 eV, or 30% of its mean size."}, "Al(N(CH3)2)3": {"reaction": "20 CuAl2(s) + [Al(N(CH3)2)3]2(g) → 4 Al4C3(s) + 20 CuAl(s) + 6 AlN(s) + 18 H2(g)", "electronic energy, and free energy at 200, 300 and 400 °C with each gas at 1 bar, in eV": {"rev-vdW-DF2": [-13.67, -25.61, -27.24, -28.9], "r²SCAN+rVV10": [-15.95, -27.9, -29.53, -31.19], "optB88-vdW": [-16.88, -28.82, -30.45, -32.11], "RPBE": [-7.73, -19.67, -21.3, -22.96]}, "agreement": "The functionals agree on the sign at 300 °C, where they differ by up to 9.15 eV, or 34% of its mean size."}, "H2": "none"}, "decomposition_in_the_gas": {"method": "Single points in Gaussian bases in our DFT code, on PBE0-D3(BJ) structures, for the single steps that a search with the learned potential OrbMol-v2 found likeliest. Saddles have transition-state theory's rates, and bonds that break without one a ceiling, from rejoining at every collision. The rates are for 10 Pa of the vapour in 100 Pa of N2, and are forward ones alone, so less is lost where the products rejoin. Surfaces, chains and routes of several steps aren't counted, and can be far faster. Against 5 measured rates of silanes' and aluminium alkyls' eliminations at high pressure, the rates were off by a mean factor of 18.1 in ωB97M-V, 19.8 in PBE0-D3(BJ) and 86.0 in r²SCAN-D4. As free-energy barriers, in ωB97M-V, 8 differences between them of over 0.2 eV (0.68 on average) were 29% off, and 100% had the right sign. So ωB97M-V missed our pass mark (tenfold, with differences under 50% off and 85% right in sign). No transition metal's rate was checked, nor the slowing at low pressure. These rates aren't in the simulation.", "Cu(hfac)2": {"fastest_at_400_°C": "Cu(hfac)2 → Cu(hfac) + hfac", "log10 of a ceiling on the calculated channels' forward rate per second at 200, 300 and 400 °C": {"ωB97M-V": [-12.0, -6.1, -2.0], "PBE0-D3(BJ)": [-12.3, -6.5, -2.4], "r²SCAN-D4": [-9.9, -5.6, -2.3], "ωB97M(2)": [-8.6, -3.4, 0.3]}}, "Al(N(CH3)2)3": {"fastest_at_400_°C": "Al(N(CH3)2)3 → AlH(N(CH3)2)2 + CH3NCH2", "doubts": ["These are the rates of the route through single Al(N(CH3)2)3 alone, and neither the vapour's rate nor a ceiling on it: at 300 °C it's mostly oligomers, which may decompose far faster by themselves.", "Some of these results are doubtful; see the notes after them."], "log10 of the calculated channels' forward rate per second at 200, 300 and 400 °C": {"ωB97M-V": [-10.5, -5.0, -1.2], "PBE0-D3(BJ)": [-9.6, -4.3, -0.5], "r²SCAN-D4": [-8.3, -3.2, 0.4], "ωB97M(2)": [-10.5, -5.0, -1.2], "CCSD(T)": [-10.8, -5.3, -1.4]}, "notes_on_the_results": {"doubts": ["The splitting of Al2(N(CH3)2)6 isn't counted as decomposition. In ωB97M-V, under 0.1% of the formula units in 10 Pa are single Al(N(CH3)2)3 at 100 °C, and 16.8% at 400 °C. The total lacks their reactions with each other, and the oligomers' own channels."]}}, "H2": {"fastest_at_400_°C": "H2 → 2 H", "log10 of a ceiling on the calculated channels' forward rate per second at 200, 300 and 400 °C": {"ωB97M-V": [-39.8, -31.6, -25.8], "PBE0-D3(BJ)": [-38.0, -30.1, -24.5], "r²SCAN-D4": [-39.4, -31.3, -25.6], "ωB97M(2)": [-39.8, -31.6, -25.8], "CCSD(T)": [-40.2, -31.9, -26.1]}}}}, "simulated_growth": {"about": "Simulated every 25 °C. Growth is the metal's atoms a nm² in the last cycle, and counts from 0.15. It's unlimited, as in chemical vapour deposition, if it's over 30 or if a dose of the precursor by itself still deposits over a quarter as much after 200 to 1,900 s of it, on the shared steps, which lack any traps or routes that this cycle's add. That deposit may then still be changing, by tenfold or more. What one reactant deposits otherwise is named at about that share, and etching is a net loss of the metal. Such rates assume an endless supply of gas. Self-limited growth needn't be saturated, since the cycle may clear the residues that stop a reactant by itself. A window is where growth is self-limited, the metal's share of the deposit is within 9 at.% of the film's, the precursor doesn't go on depositing with its residues, and no foreign solid is named. One is named only if it's favoured at the end of every dose (in unlimited growth, of the precursor's), among the elements and the incomplete set of compounds, nearly all binary, that were calculated. The face also has to hold over one atom a nm² of each of its foreign elements, even if only in whole ligands, so a solid may be favoured within a window too. Of several, the one that gains most for each of its atoms is named, though another may be more stable. Where the cycles swing, and no solid passes that test in all of them, one that passes it in over half of them is named. All four functionals put every checked deposition from a halide, a carbonyl or RuO4 too far uphill, by about half of its enthalpy's mean size, so a lack of growth, or etching, may be false even where they agree.", "doubt": "As the precursor lands, a ligand already lets go of much of its hold on the metal, so its binding includes that, and its first barriers aren't those of the whole molecule. Whether a search finds such a form is partly chance, and can make similar precursors' binding differ by over 2 eV. The precursor's carbon has no sink in the model's main runs, so any that stays shuts the face, and limits the growth by assumption. A lack of deposition by the precursor alone, or a window's upper end, is therefore no sign that it's stable. In the other limit, if its carbon can also become graphite with no barrier, which may be too easy, the precursor alone still stops up to 650 °C in rev-vdW-DF2. Other residues, or fragments that don't reach bare C, can still shut the face, so that is no sign of stability either. Near or below the simulated amounts of Cu*, F* and O*, DFT's layers rebuild the face or react, so their saturation is unsure, and a real face may go on reacting.", "rev-vdW-DF2": {"outcomes": {"50 to 75 °C": "no growth of CuAl2, with solid Al2O3 favoured", "100 to 125 °C": "no growth of CuAl2, with solid C favoured", "150 °C": "no growth of CuAl2, with solid C favoured; the co-reactant by itself, from the clean face, goes on depositing its own metal", "175 to 350 °C": "no growth of CuAl2, with solid C favoured", "375 to 550 °C": "no growth of CuAl2, with solid Al2O3 favoured", "575 °C": "no growth of CuAl2, with solid Al2O3 favoured; the co-reactant by itself, from the clean face, goes on depositing its own metal", "600 to 625 °C": "growth, off the film's composition, with solid Al2O3 favoured; the co-reactant by itself, from the clean face, goes on depositing its own metal", "650 °C": "growth, with solid Al2O3 favoured; the co-reactant by itself, from the clean face, goes on depositing its own metal"}, "°C": [100, 150, 200, 250, 300, 350, 400], "Cu in a cycle": [0, 0, 0, 0, 0, 0, 0], "Al in a cycle": [0, 0, -0.007, 0, 0, -0.007, 0], "Cu from the precursor alone, with no sink for its carbon": [0, 0, 0, 0, 0, 0, 0], "Cu from the precursor alone, if its residues can form solids, and its carbon graphite, with no barrier": [0, 0, 0, 0, 0, 0, 0], "atoms from Al(N(CH3)2)3 alone, in one dose after a long exposure of the clean face": [0.0065, 0.3, -0.0098, 0, 0, 0, 0], "still_changing_in_the_last_cycle": "125, 200, 250 and 375 °C", "earlier_cycles_that_did_grow_where_the_last_doesn't,_if_ten_or_more": {"175 °C": 14, "300 °C": 12, "325 °C": 11}, "C left in broken ligands by its first dose": [7.4, 5.6, 5.5, 5.5, 5.6, 5.9, 6.3], "at_400_°C_where_the_cycles_give_no_growth": {"left_on_each_nm2": {"O*": 9.6, "F*": 5.8, "Cu*": 2.7}, "most_limiting_step": "The face is still slowly filling with O, of which the doses remove less than they bring."}}, "r²SCAN+rVV10": {"outcomes": {"50 to 150 °C": "no growth of CuAl2, with solid Al2O3 favoured", "175 °C": "no growth of CuAl2, with solid C favoured", "200 °C": "no growth of CuAl2, with solid C favoured; the co-reactant by itself, from the clean face, goes on depositing its own metal", "225 to 425 °C": "no growth of CuAl2, with solid C favoured", "450 to 600 °C": "no growth of CuAl2, with solid Al2O3 favoured", "625 to 650 °C": "self-limited growth, off the film's composition, with solid Al2O3 favoured"}, "°C": [100, 150, 200, 250, 300, 350, 400], "Cu in a cycle": [0, 0, 0, 0, 0, 0, 0], "Al in a cycle": [0, 0, 0, 0, 0, 0], "Cu from the precursor alone, with no sink for its carbon": [0, 0, 0, 0, 0, 0, 0], "Cu from the precursor alone, if its residues can form solids, and its carbon graphite, with no barrier": [0, 0, 0, 0, 0, 0, 0], "atoms from Al(N(CH3)2)3 alone, in one dose after a long exposure of the clean face": [0, 0.0071, 0.6, 0, 0, 0, 0], "still_changing_in_the_last_cycle": "225 and 400 to 450 °C", "where_the_layer_swings_from_cycle_to_cycle_so_that_the_last_ones'_mean_is_given": "650 °C", "C left in broken ligands by its first dose": [5.6, 5.3, 5.5, 5.6, 5.8, 6.2, 6.4], "at_400_°C_where_the_cycles_give_no_growth": {"most_limiting_step": "None was confirmed. Making Al(N(CH3)2)3* → Al(N(CH3)2)2* + N(CH3)2* ten times faster both ways raises the growth a few cycles later from -0.00073 to 0.089, the most of 37 tried that pile up no residue, but that gain fades. Over the last 20 of 200 more cycles the mean growth is 0.0017 with that haste, and 0.00093 without. No other step was followed so long."}}, "optB88-vdW": {"outcomes": {"50 to 100 °C": "no growth of CuAl2, with solid Al2O3 favoured", "125 to 375 °C": "no growth of CuAl2, with solid C favoured", "400 to 600 °C": "no growth of CuAl2, with solid Al2O3 favoured", "625 to 650 °C": "growth, off the film's composition, with solid Al2O3 favoured; the co-reactant by itself, from the clean face, goes on depositing its own metal"}, "°C": [100, 150, 200, 250, 300, 350, 400], "Cu in a cycle": [0.0081, -0.0054, -0.0073, 0, 0, 0, 0], "Al in a cycle": [0.0066, -0.014, -0.021, -0.0054, -0.0073, -0.0092, -0.0092], "Cu from the precursor alone, with no sink for its carbon": [0, 0, 0, 0, 0, 0, 0], "Cu from the precursor alone, if its residues can form solids, and its carbon graphite, with no barrier": [0, 0, 0, 0, 0, 0, 0], "still_changing_in_the_last_cycle": "100 to 150, 200 to 375 and 425 to 450 °C", "C left in broken ligands by its first dose": [6.2, 5.4, 5.5, 5.6, 5.8, 6.2, 6.4], "at_400_°C_where_the_cycles_give_no_growth": {"left_on_each_nm2": {"O*": 4.6, "Cu*": 3.5}, "most_limiting_step": "N(CH3)2* → CH3NCH2* + H*, in the dose and purge of Al(N(CH3)2)3. Its barrier on the bare face is 0.91 eV. Made ten times faster both ways, it raises the growth a few cycles later from -0.0013 to 0.022, the most of 42 tried that pile up no residue. Over the last 20 of 200 more cycles the mean growth is 0.017 with that haste, and 0.0011 without."}}, "RPBE": {"outcomes": {"50 to 75 °C": "no growth of CuAl2, with solid Al2O3 favoured", "100 to 200 °C": "no growth of CuAl2, with solid C favoured", "225 to 550 °C": "no growth of CuAl2, with solid Al2O3 favoured", "575 to 650 °C": "no growth of CuAl2, with solid AlN favoured; the co-reactant by itself, from the clean face, goes on depositing its own metal"}, "°C": [100, 150, 200, 250, 300, 350, 400], "Cu in a cycle": [0, 0, 0, 0, 0, 0.0071, 0.0062], "Al in a cycle": [0, 0, 0, 0, 0, 0, 0], "Cu from the precursor alone, with no sink for its carbon": [0, 0, 0, 0, 0, 0, 0], "Cu from the precursor alone, if its residues can form solids, and its carbon graphite, with no barrier": [0, 0, 0, 0, 0, 0, 0], "still_changing_in_the_last_cycle": "400 °C", "C left in broken ligands by its first dose": [7.3, 5.4, 4.9, 4.9, 5.0, 5.4, 5.8], "at_400_°C_where_the_cycles_give_no_growth": {"left_on_each_nm2": {"O*": 9.4, "Al*": 2.0, "F*": 1.6, "Cu*": 0.52}, "most_limiting_step": "The face is still slowly filling with O, of which the doses remove less than they bring."}}, "rev-vdW-DF2, if every adsorbate crowds every other": {"50 °C": "no growth of CuAl2, with solid Al2O3 favoured", "75 to 350 °C": "no growth of CuAl2, with solid C favoured", "375 to 575 °C": "no growth of CuAl2, with solid Al2O3 favoured", "600 to 625 °C": "no growth of CuAl2, with solid Al2O3 favoured; the co-reactant by itself, from the clean face, goes on depositing its own metal", "650 °C": "growth, off the film's composition, with solid Al2O3 favoured; the co-reactant by itself, from the clean face, goes on depositing its own metal"}}, "one_simulated_cycle": {"about": "Cycle 100 of rev-vdW-DF2's simulation at 400 °C, on each nm². Only the largest amounts are given.", "doses": [{"dose": "Cu(hfac)2", "gases_given_off_less_taken_up": {"Cu(hfac)2(g)": -0.015}, "left_after_its_purge": {"O*": 9.6, "F*": 6.0, "Cu*": 2.7}, "change_in_solids": {}}, {"dose": "Al(N(CH3)2)3", "gases_given_off_less_taken_up": {"Al(N(CH3)2)3(g)": 1.1, "[Al(N(CH3)2)3]2(g)": -0.58, "Al(N(CH3)2)2(hfac)(g)": 0.0088, "AlH(N(CH3)2)2(g)": 0.008, "CH3NCH2(g)": 0.006}, "left_after_its_purge": {"O*": 9.6, "F*": 6.0, "Cu*": 2.7}, "change_in_solids": {}}, {"dose": "H2", "gases_given_off_less_taken_up": {"HF(g)": 0.16, "H2(g)": -0.13, "C2H2(g)": 0.035, "Al(N(CH3)2)3(g)": 0.021, "CH3CCH(g)": 0.0094}, "left_after_its_purge": {"O*": 9.6, "F*": 5.8, "Cu*": 2.7}, "change_in_solids": {}}], "atoms_still_piling_up_in_each_cycle": {"O": 0.044, "Cu": 0.013}}, "simulated_window_up_to_400_°C": {"rev-vdW-DF2": "none", "r²SCAN+rVV10": "none", "optB88-vdW": "none", "RPBE": "none", "agreement": "No functional has one.", "rev-vdW-DF2, if every adsorbate crowds every other": "none"}}